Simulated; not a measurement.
{"formula": "Ag2CdSnSe2S2", "space_group": "Fmm2", "property": "point defect", "of": {"defect": "Li on Cd's site"}, "method": {"name": "HSE06 supercell at one k-point, with the atoms held where r²SCAN+rVV10 left them after a search in PBEsol, and corrected for its size", "program": "VASP 6.6.1, with our DFT code for the band gap and the permittivities, and pydefect 0.10.1 for the correction"}, "notes": ["Charges from +1 to −1 were calculated, in a supercell of 48 atoms whose images lie 11.1 Å apart. There, at one mean-value k-point, away from Γ, VASP relaxed eight defect structures with PBEsol, and then, with r²SCAN+rVV10, the best at each charge that the defect held. A relaxation stops, often at its first step in the second functional, once it is predicted to gain under 4 meV more in the first or 8 meV in the second, and that gain is counted. One that runs out of steps may have up to 50 meV left. The size correction (after Kumagai and Oba) uses a static permittivity of 9.5 to 10.8 by axis, from our DFT code's perturbation theory with r²SCAN. That functional gives this crystal a direct gap of only 0.35 eV, so the permittivity is a rough one, from a coarse k-mesh that avoids the points of high symmetry.", "Only the nearest neighbours are listed, so longer bonds may be left out.", "A shallow level's depth isn't the hybrid's own, since the model takes its mass and permittivity from the study in r²SCAN.", "The remaining notes are on the crystal's structure and ground state.", "r²SCAN+rVV10 puts Cu's and Ag's filled d levels too high, so such a compound's gap is typically 0.6 to 1.1 eV too narrow, and can close."], "caution": "Some of these results are doubtful; see the notes after them.", "structure": {"cell": {"a": 8.147, "b": 8.372, "c": 12.096}, "sites": [["Ag", "8b", 0.25, 0.25, 0], ["Cd", "4a", 0, 0, 0.2307], ["Sn", "4a", 0, 0, 0.7364], ["Se", "8c", 0, 0.2445, 0.8604], ["S", "8d", 0.2376, 0, 0.6143]], "relaxed_in": "r²SCAN+rVV10", "starting_structure": "a calculated one from the Open Quantum Materials Database"}, "values": {"host_band_gap_eV": 0.91, "stable_charges": [0, -1], "transition_levels": [{"charges": "0/-1", "above_valence_band_eV": 0.05, "below_conduction_band_eV": 0.86, "kind": "shallow acceptor"}]}, "ground_state": {"method": "r²SCAN+rVV10", "program": "our DFT code", "energy_above_hull_meV_per_atom": 24, "magnetic_order": "none"}, "notes_on_the_results": {"notes": ["VASP then ran HSE06 on two of the defect's structures and on the perfect cell, with the atoms held. Those are the states that were stable in r²SCAN or might become so, and the hybrid hasn't tested any other charge. The valence-band top is the perfect cell's highest level, moved by r²SCAN's step from its k-point to the true top, and the gap of 0.9 eV is HSE06's by our DFT code. These values leave out spin–orbit coupling, which hardly changes the ground state's gap.", "As the Fermi level rises through the gap, the defect's charge goes from 0 to −1. (0/−1) is shallow: no deeper state of its hole was found, and a hydrogen-like model with a calculated band mass of 0.35 free-electron masses binds it by roughly 0.046 eV. No positive state was found to be stable in the gap.", "Counting from the valence-band top, the study from r²SCAN+rVV10's energies, in the same gap, has (0/−1) shallow, about 0.046 eV from the valence-band top by a hydrogen-like model.", "At a charge of −1, it has 2 S at 2.48 Å and 2 Se at 2.59 Å, where Cd had 2 S at 2.56 Å and 2 Se at 2.65 Å.", "In HSE06 some of the charge is in a band at a charge of 0, so that state is left out.", "These further numbers aren't settled. A state at a charge of 0 isn't counted, since some of the charge is in a band. If it is counted, then by HSE06's own states, at 0 and −1, (0/−1) lies 0.09 eV above the valence-band top. The energy of so spread a hole depends on the cell. At its one k-point, the perfect crystal's highest filled level lies 0.21 eV below the valence-band top, and the hole gains up to 0.11 eV by exchange with itself."], "on_the_method": {"known_error": "Only two deep acceptors' levels were checked, which were 0.06 and 0.13 eV deeper than measured."}}, "run_times": {"this_property": ["Our DFT code, r²SCAN single point, 2 runs (8 atoms): 11 s (45 k-points) and 28 s (180 k-points) on 4 vCPUs (AMD EPYC).", "Our DFT code, r²SCAN single point with band energies, 3 runs (8 atoms, 128 k-points): from 12 s (bands at 4 k-points) to 45 s (bands at 110 k-points) on 4 vCPUs (AMD EPYC), summing to 77 s.", "Our DFT code, HSE06 single point with band energies (8 atoms, 75 k-points, bands at 1 k-point): 93 s on 16 vCPUs (AMD EPYC).", "Our DFT code, HSE06 single point (8 atoms, 75 k-points): 62 s on 16 vCPUs (AMD EPYC).", "Our DFT code, r²SCAN single point with band energies (8 atoms, 5×5×5 k-mesh, bands at 4 k-points): 15 s on 4 vCPUs (AMD EPYC).", "Our DFT code, r²SCAN DFPT permittivity and Born charges with their ground state (8 atoms, 45 k-points): 8.3 min on 4 vCPUs (AMD EPYC).", "Our DFT code, r²SCAN DFPT Γ-point phonons with their ground state (8 atoms, 45 k-points): 12 min on 16 vCPUs (AMD EPYC).", "pydefect, finite-size charge corrections, 8 runs: 2 to 3 s each on 4 vCPUs (AMD EPYC), summing to 17 s.", "Its runs, timed or not, include those on the perfect crystal, and the semilocal search for the defect's structures."]}}